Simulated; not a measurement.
{"formula": "Ir2MoIn", "space_group": "P4/mmm", "property": "orbital make-up of the electronic states", "method": {"name": "r²SCAN, with Löwdin's projections of the states", "program": "our DFT code", "known_error": "In our tests on 61 crystals, our DFT code and VASP agreed within 0.05 eV on a centre and 1 point on a share nine times in ten, but another choice of orbitals often changes a share by 10 to 60% of itself, and typically moves a centre by 0.1 eV, or by 0.3 for an early metal's d and 0.7 for a metal's p."}, "notes": ["Our DFT code projects the states on free atoms' orbitals, made orthogonal by Löwdin's method, and our own script averages over energy, so counts and shares are approximate.", "A shell's centre is the mean energy of the middle 80% of its filled states, over all its element's atoms, and its marks are the means around their 10% and 90% points. Its count includes its share of the bonds, so a formally empty shell has one too.", "Energies are from the Fermi level, and states are counted down to −12 eV, or −17 for Mo 4d, In 5s and In 5p. A shell may have gaps between its marks, so its centre is a mean and needn't be a level. Weight in a distant band can pull a mark far out, and the centre too.", "Densities of states are of both spins, and are converged to about 5%, except beside narrow peaks and in dips. Those at the Fermi level are averaged over about 0.1 eV, so beside a steep edge they take in its tail.", "The rest of the states lies in shells that aren't named, such as most elements' outer s, or in no orbital, as between the atoms. Most metals' empty p shells aren't projected on, so their neighbours' counts and shares take in part of that weight.", "These states are calculated without spin–orbit coupling, which would split In 5p and Ir 5d."], "structure": {"cell": {"a": 2.867, "c": 7.664}, "sites": [["Ir", "2g", 0, 0, 0.234], ["Mo", "1c", 0.5, 0.5, 0], ["In", "1d", 0.5, 0.5, 0.5]], "relaxed_in": "r²SCAN", "starting_structure": "a calculated one from the Alexandria database"}, "values": {"filled_shells": {"Ir 5d": {"electrons_per_atom": 8.0, "centre_eV": -3.22, "lower_mark_eV": -5.5, "upper_mark_eV": -1.1}, "Mo 4d": {"electrons_per_atom": 5.1, "centre_eV": -3.2, "lower_mark_eV": -5.7, "upper_mark_eV": -0.6}, "In 5s": {"electrons_per_atom": 1.0, "centre_eV": -7.23, "lower_mark_eV": -10.6, "upper_mark_eV": -2.6}, "In 5p": {"electrons_per_atom": 2.2, "centre_eV": -4.78, "lower_mark_eV": -8.9, "upper_mark_eV": -1.3}}, "states_at_the_fermi_level_per_eV_per_atom": 0.47, "mean_states_per_eV_per_atom_in_ranges_from_the_fermi_level": {"−1.5 to 0 eV": 0.72, "−0.3 to 0 eV": 0.5, "0 to 0.3 eV": 0.45, "0 to 1.5 eV": 0.56}, "shares_at_the_fermi_level_percent": {"Ir 5d": 42, "Mo 4d": 41, "In 5p": 7, "In 5s": 1, "the rest": 9}, "states_at_the_fermi_level_per_eV_per_atom_of_its_element": {"Ir 5d": 0.39, "Mo 4d": 0.78, "In 5s": 0.02, "In 5p": 0.14}}, "ground_state": {"method": "r²SCAN", "program": "our DFT code", "energy_above_hull_meV_per_atom": 81, "magnetic_order": "none"}, "notes_on_the_results": {"notes": ["Within 1.5 eV of the Fermi level the density of states, per eV and atom and averaged over about 0.1 eV, is highest (0.99) at −1.25 eV. Within 1.5 eV of the Fermi level it is lowest (0.45) at +0.25 eV."]}, "run_times": {"this_property": ["Our DFT code, r²SCAN single point with density of states (4 atoms, 720 k-points, 4,761-point k-mesh for the density of states): 27 s on 4 vCPUs (Intel Xeon)."]}}